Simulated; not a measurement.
{"formula": "Cs3CoBr5", "space_group": "I4/mcm", "property": "pair of antisites", "of": {"defect": "Co and Cs on each other's sites", "charge": 0}, "method": {"name": "r²SCAN+U+rVV10 (U = 2.3 eV on Co) supercell, relaxed in a fixed cell", "program": "dft", "known_error": "It wasn't checked against measurement; in our tests larger cells changed it by up to 0.52 eV, and may change it by more where the two atoms aren't neighbours or leave their sites."}, "notes": ["Only the neutral defect was calculated, though in a crystal with a gap a charged one may cost less.", "An element's sites are numbered in the order in which the structure lists them.", "The remaining notes are on the crystal's structure and ground state.", "In our tests on five chlorides and bromides, the gap in r²SCAN with a U was up to 1.5 eV too narrow.", "r²SCAN+U+rVV10 can choose the wrong magnetic order, or give one to a crystal that really has none."], "caution": "The crystal's structure or ground state is in some doubt; see the notes after the results.", "values": {"energy_to_exchange_two_nearby_atoms_eV": null}, "structure": {"cell": {"a": 9.471, "c": 15.133}, "sites": [["Cs", "4a", 0, 0, 0.25], ["Cs", "8h", 0.1577, 0.6577, 0], ["Co", "4b", 0, 0.5, 0.25], ["Br", "4c", 0, 0, 0], ["Br", "16l", 0.1453, 0.6453, 0.3437]], "relaxed_in": "r²SCAN+U+rVV10 (U = 2.3 eV on Co)", "starting_structure": "a measured one from the Crystallography Open Database"}, "ground_state": {"method": "r²SCAN+U+rVV10", "program": "dft", "energy_above_hull_meV_per_atom": 0, "magnetic_order": "ferromagnetic", "kind_of_order_is_decided_in_this_method": false}, "notes_on_the_results": {"notes": ["Its energy isn't settled. Of the 46 atoms over 5.2 Å away, it moves 11 by more than the 0.5 Å that is allowed. The largest such move is Cs's 0.66 Å, so the supercell may be too small for it, or the crystal unstable. In a supercell of 72 atoms that repeats every 13.4 Å, the calculation gave 3.33 eV for the exchange of Co–Cs1 (4.74 Å). A lone swap's energy in this crystal may be very different, so nothing here counts as a value. A learned potential (PET-OMat) gave DFT its first guess.", "The remaining notes are on the crystal's structure and ground state.", "The magnetic order is undecided, since the lowest states are too close to rank with confidence.", "The gap depends on the order: in r²SCAN+U+rVV10 and on the same k-points, another state, with opposed spins and no net moment, has a gap that is 0.08 eV wider."]}, "run_times": {"this_property": ["The learned potential PET-OMat, relaxations of a supercell with an antisite pair (72 atoms, 2 defect positions): 72 s on 16 vCPUs (AMD EPYC).", "r²SCAN+U+rVV10 relaxation in a fixed cell, 4 runs (72 atoms, 2 k-points, spin-polarised): from 64 s (5 steps) to 85 s (7 steps) on 16 vCPUs, summing to 5.1 min.", "r²SCAN+U+rVV10 single point, 5 runs (spin-polarised): from 11 s (18 atoms, 32 k-points) to 2.1 min (72 atoms, 2 k-points) on 16 vCPUs, summing to 6.8 min.", "r²SCAN+U+rVV10 single point (18 atoms, 2×2×2 k-mesh, spin-polarised): 25 s on 4 vCPUs (Intel Xeon).", "Together these used 3.5 vCPU-hours.", "Its runs, timed or not, include those on the perfect crystal."]}}